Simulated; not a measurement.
{"formula": "YSc2Cu2Ga2", "space_group": "R-3m", "property": "optical response and colour of a metal", "method": {"name": "r²SCAN", "program": "dft", "known_error": "In our tests on 21 metals, its reflectance near 633 nm missed the measured one by 4 percentage points in the median, but by 19 to 28 in copper, TiN and AuAl₂, and in an earlier test by 38 in VN."}, "notes": ["The spectrum is that of independent particles, without local fields or spin–orbit coupling. The free electrons' damping isn't calculated, but taken as 0.1 eV. The transitions between bands are smeared by 0.1 eV, and their lifetimes, which would smooth peaks and dips, are left out.", "A reflectance is a flat surface's at normal incidence, and the colour is that of its mirror reflection in daylight. They and ε are means over polarisations. The film is free-standing and has that mean ε, and the sunlight is AM1.5G. The sphere is far smaller than the wavelength, and a value for a range is a mean over photon energy.", "r²SCAN puts the filled d bands of Cu too high, so any transitions from them begin too low, in a true metal by some tenths of an eV.", "The lowest plasmon is taken as the first energy at which ε₁ rises through zero with an ε₂ under 2, or under 5 if that zero is sharp. The strongest peak of energy loss can lie far higher. Over 8 eV ε₁ often grazes zero, so the plasmon can be many eV wide, and another zero could have counted. Its energy hasn't been tested against measurement."], "structure": {"cell": {"a": 4.276, "c": 25.361}, "sites": [["Y", "3a", 0, 0, 0], ["Sc", "6c", 0, 0, 0.1286], ["Cu", "6c", 0, 0, 0.4113], ["Ga", "6c", 0, 0, 0.2542]], "relaxed_in": "r²SCAN", "starting_structure": "a calculated one from the Alexandria database"}, "values": {"unscreened_plasma_energy_of_free_electrons_eV": 2.17, "least_unscreened_plasma_energy_over_polarisations_eV": 1.83, "polarisation_of_plasmon_and_onset": "across c", "lowest_plasmon_eV": 13.44, "interband_onset_eV": null, "reflectance_percent": {"450 nm": 41, "550 nm": 52, "633 nm": 51, "650 nm": 52}, "permittivity_at_633_nm": {"ε1": -0.21, "ε2": 17}, "interband_ε2": {"0.5 eV": 13, "0.75 eV": 26, "1 eV": 44, "1.25 eV": 35, "1.5 eV": 29, "2 eV": 17, "3 eV": 11, "5 eV": 7.7}, "plasmonic_quality_−ε1/ε2_at_633_nm": 0.01, "colour_CIELAB": {"L*": 76, "a*": -3, "b*": 10, "C*": 10}, "sunlight_absorbed_by_an_opaque_piece_percent": 46, "daylight_through_a_10_nm_film_percent": 29, "width_of_hyperbolic_range_eV": 0.0, "absorption_of_a_small_sphere_in_water_um2_per_um3": {"400 to 700 nm": 19, "700 to 1350 nm": 4.6}, "mean_interband_ε2_from_800_to_2500_nm": 32}, "ground_state": {"method": "r²SCAN", "program": "dft", "energy_above_hull_meV_per_atom": 71, "magnetic_order": "none"}, "notes_on_the_results": {"notes": ["The free electrons' plasma energy is 2.17 eV (2.3 across c and 1.8 along c). The plasmon is given for light polarised across c, where the crystal conducts best. That polarisation's ε₁ first rises through zero at 0.37 eV, but with an ε₂ of 15 that is too damped to count as a plasmon. The lowest zero that is sharp, or has little loss, is the plasmon at 13.44 eV.", "Up to 8 eV, the mean ε₂ of the transitions between bands has a local peak of 44 at 1.0 eV. For light polarised across c, the ε₂ of the transitions between bands is already over 1 at 0.3 eV, the lowest energy that is looked at, so no onset is given. A clear window, in which it stays under 1 just above the plasmon, is looked for only where the plasmon lies under 5 eV.", "At 633 nm, by axis, ε is −0.92 + 16i across c and 1.2 + 18i along c.", "The absorption of a small sphere of it in water has no strong, clear peak between 0.5 and 5 eV, but rises to 60 μm² per μm³ by 5 eV. The sphere's plasmon needs ε₁ near −3.5 and a small ε₂.", "From 3.30 eV to 4.25 eV, ε₁ is negative for one polarisation and positive for another, and that is the widest of several such stretches. But to count as hyperbolic it has to be larger in size than ε₂ in both, and no such range is 0.05 eV wide. Within that stretch it comes nearest at 3.76 eV, where ε is 2.9 + 9.8i across c and −2.3 + 8.4i along c."]}, "run_times": {"this_property": ["r²SCAN single point with independent-particle optics (7 atoms, 500 k-points, 104 bands, k·p interpolation between the k-points): 56 s on 4 vCPUs (AMD EPYC)."]}}